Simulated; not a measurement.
{"formula": "Na2Ti2Sb2O", "space_group": "I4/mmm", "property": "sound speeds, the Debye temperature, and rough estimates of the thermal conductivity", "method": {"name": "Christoffel's equation for sound, starting from the crystal as relaxed in vdW-DF2", "program": "VASP 6.6.1", "in_general": "The elastic constants, from strained cells in the ground state's own method, give the speeds and the Debye temperature. Cahill's model gives the conductivity of a glass, and Slack's formula a rough one for the crystal, with no scattering calculated and the anharmonicity guessed from Poisson's ratio. In our test on 51 measured crystals, with r²SCAN's elastic constants, Slack's was typically off by a factor of 2.6, either way. The ground state's own program gives the stresses. Our own scripts fit the elastic constants to them, and apply the published formulas.", "caveats": ["The ground state's runs didn't search the filling of the open d or f shell, so a state of lower energy, perhaps with a gap, may have been missed."]}, "structure": {"cell": {"a": 4.247, "c": 16.884}, "sites": [["Na", "4e", 0, 0, 0.1818], ["Ti", "4c", 0, 0.5, 0], ["Sb", "4e", 0, 0, 0.3769], ["O", "2a", 0, 0, 0]], "relaxed_in": "vdW-DF2", "starting_structure": "a measured one from the Crystallography Open Database"}, "values": {"longitudinal_sound_speed_of_a_polycrystal_in_km/s": null, "shear_sound_speed_of_a_polycrystal_in_km/s": null, "Debye_mean_of_the_sound_speeds_in_km/s": null, "highest_sound_speed_in_any_direction_in_km/s": null, "lowest_sound_speed_in_any_direction_in_km/s": null, "acoustic_impedance_of_a_polycrystal_in_MRayl": null, "Debye_temperature_from_the_elastic_constants_in_K": null, "least_lattice_thermal_conductivity_at_300_K_by_Cahill's_model_in_W/(m_K)": null, "lattice_thermal_conductivity_at_300_K_by_Slack's_formula_in_W/(m_K)": null}, "notes_on_the_results": {"notes": ["Sound, from the elastic constants by VASP's vdW-DF2: not settled, since a strained cell's calculation failed."]}, "run_times": {"this_calculation": ["The learned potential PET-OMat, finite-difference Hessian to precondition DFT's relaxation, 5 runs (14 atoms): 8 to 11 s each on 4 vCPUs (Intel Xeon), summing to 49 s.", "VASP, vdW-DF2 relaxation in a fixed cell for the elastic constants, 4 runs (14 atoms, 864 k-points, spin-polarised): from 2.0 h (3 steps) to 3.4 h (4 steps) on 16 vCPUs, summing to 11 h.", "VASP, vdW-DF2 relaxation in a fixed cell for the elastic constants, unfinished (14 atoms, 864 k-points, spin-polarised): 6.0 h on 16 vCPUs (Intel Xeon).", "Together these used 269 vCPU-hours."]}}